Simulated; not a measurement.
{"material": "amorphous SiO₂/largely crystalline HfO₂ with an oxide layer of 50% Ga and 50% Po", "family": "dipole layers between amorphous silica and largely crystalline hafnia", "design": {"dopant": "Ga", "codopant": "Po", "share": 50}, "added_cations_1e14_per_cm2": {"Ga": 3.63, "Po": 3.63}, "method": "Learned potentials made this structure. NEP89 quenched the two films, and PET-MAD relaxed them, and then, with every mass set to 25 u, melted the middle of the stack at 5000 K, held it at 3200 K for 4.5 ps, cooled it to 1400 K in 9 ps and then to 100 K, and relaxed it. r²SCAN at 500 eV (PAW, Γ point, dipole correction) then relaxed it for up to 12 steps, towards 0.12 eV/Å. Atoms tagged 0 stayed where the potentials put them, and those tagged 2 moved as one body. The undoped stacks' and crystalline oxides' values were calculated beforehand in the DFT code, with the same PAW files. A threshold shift is the vacuum step of a blank, which is the same stack with a layer of HfO₂, less this stack's.", "check_against_measurements": "This method missed its check: for six elements, differences between mean shifts were 0.32 V off, where 0.25 was allowed and predicting no change gives 0.44. That supports a large change's direction, and not its size. The other quantities are unchecked. No measured shift was compared for Ga. No measured shift was compared for Po.", "limits": "There is no silicon channel, gate metal or fixed charge, and the layer was put at the interface by hand. The potentials have no explicit long-range electrostatics. PET-MAD's energies favour large dipoles more than r²SCAN's do, so it probably exaggerates differences between layers. The slab's free faces can set its gap. The melt's height is fixed by an assumed volume for each oxide, which the added thickness mostly repeats.", "note": "This is one small glass. Its step scatters from glass to glass by 0.6 to 1.2 V, depending on the layer, so only the mean of many is a prediction. A state's shares are as the DFT code divides it among the atoms, and another division would give other shares.", "zero_of_the_shifts": "The blank only adds HfO₂ to HfO₂, which should shift nothing, yet its vacuum step lies 0.26 ± 0.05 V from that of the stack with no layer, for an unknown cause. So the zero of these shifts is unsure by about that much, and those from the blank were mostly more negative than the measured ones.", "threshold_shift_of_all_cells_V": {"mean": -0.516, "standard_error": 0.066, "cells": 127, "mean_from_the_stack_with_no_layer": -0.252}, "r2SCAN": {"vacuum_step_hafnia_less_silica_eV": -1.48, "slab_gap_eV": 3.816, "highest_filled_state_shares": {"Si": 0.01, "O": 0.89, "Hf": 0.02, "Ga": 0.01, "Po": 0.07}, "lowest_empty_state_shares": {"Si": 0.03, "O": 0.5, "Hf": 0.03, "Ga": 0.01, "Po": 0.43}, "threshold_shift_V": -0.352, "largest_force_left_eV_per_angstrom": 0.118, "dopants": {"Ga": {"effective_coordination_number": 4.34, "oxygen_bond_angstrom": 1.895, "share_of_its_oxygens_on_Si": 0.33, "share_of_its_oxygens_on_Hf": 0.72}, "Po": {"effective_coordination_number": 3.65, "oxygen_bond_angstrom": 2.085, "share_of_its_oxygens_on_Si": 0.38, "share_of_its_oxygens_on_Hf": 0.56}}, "Si_O_Si_bridges": 41, "oxygens_on_one_Si": 14, "O_O_bonds": 0}, "structure_from_the_learned_potentials": {"cell_angstrom": [10.5, 10.5, 29.0], "elements": "Si O O O O Si O Si O O O O O O O O Si O O O O Si Si O Si Si Si Si O O O O O O O O O Si O O O Si Si O O O Si O Si Si Si Si O O Si O O O O O O O Si Si O O Si Si O Si O O Hf O O O Hf O O Hf O Hf Hf Hf O O O Hf Hf Hf O O O O O O O O O O O Hf O Hf Hf O O O Hf Hf O Hf O Hf O O O O O Hf Hf O O O O O Hf O O O O Hf Hf O Hf O O O O O O O Hf Hf O Ga O Ga Po O O Ga O Po O O O O O Po Ga O O O Po O", "tags": "1111100110011010000000000111011101111111110010011001101101101011000000012121111111212112121212121221222211211111112122222122211122122111222212221111111111111111111111", "positions_angstrom": [[2.664, 10.006, 10.956], [5.925, 4.006, 11.344], [2.469, 6.749, 12.16], [2.405, 8.475, 10.521], [4.006, 0.065, 10.276], [8.188, 0.898, 6.792], [1.486, 5.811, 5.144], [3.845, 0.971, 13.342], [0.377, 5.314, 12.7], [5.612, 6.841, 7.14], [10.018, 4.666, 8.403], [7.985, 3.133, 9.87], [0.985, 1.143, 15.548], [2.063, 1.444, 7.763], [8.791, 9.123, 10.303], [3.98, 1.221, 5.815], [5.26, 0.381, 6.386], [0.76, 6.857, 7.459], [5.217, 0.581, 7.986], [10.128, 4.132, 5.896], [8.543, 2.496, 7.119], [6.962, 6.324, 7.938], [1.515, 7.2, 6.053], [6.756, 0.891, 5.98], [4.861, 9.972, 9.094], [1.601, 7.105, 10.828], [9.332, 2.326, 10.383], [9.791, 0.663, 12.745], [9.312, 0.175, 5.818], [5.453, 3.749, 13.999], [3.982, 3.918, 17.891], [4.692, 1.887, 12.308], [3.102, 7.544, 6.266], [0.044, 7.424, 11.073], [6.326, 7.726, 18.174], [2.93, 10.372, 12.535], [6.255, 9.419, 9.713], [1.269, 2.176, 14.361], [1.479, 0.26, 10.151], [10.236, 1.695, 9.168], [6.706, 5.483, 9.334], [3.726, 7.946, 16.333], [1.259, 4.335, 5.857], [4.125, 8.691, 8.401], [1.624, 5.924, 9.694], [7.865, 5.227, 7.073], [2.407, 1.551, 6.133], [8.407, 7.962, 12.653], [9.5, 4.482, 12.415], [0.943, 5.465, 8.28], [9.067, 4.085, 7.152], [7.729, 9.162, 9.108], [9.915, 6.781, 14.88], [0.387, 9.993, 7.682], [9.502, 8.524, 11.617], [10.374, 9.695, 12.343], [1.448, 0.438, 5.437], [8.918, 1.182, 11.475], [3.433, 4.208, 12.314], [7.754, 7.709, 8.371], [10.09, 3.401, 11.342], [8.077, 10.421, 8.137], [7.233, 4.467, 10.496], [4.906, 3.494, 12.479], [0.643, 8.482, 5.5], [5.111, 9.277, 6.061], [0.287, 9.986, 6.059], [4.492, 8.036, 6.944], [2.027, 2.975, 5.399], [0.948, 0.635, 8.684], [1.867, 4.512, 7.36], [8.294, 5.162, 11.535], [8.429, 9.619, 22.318], [1.433, 7.857, 18.461], [4.548, 9.612, 23.804], [6.61, 3.139, 16.186], [9.829, 0.866, 19.754], [7.209, 9.753, 16.426], [0.389, 0.963, 18.022], [2.145, 5.958, 18.457], [2.96, 1.091, 18.404], [4.8, 7.777, 19.597], [0.594, 0.857, 23.415], [1.775, 9.892, 18.132], [7.314, 0.87, 22.035], [8.92, 7.835, 18.224], [5.903, 9.726, 19.565], [5.845, 0.865, 23.429], [7.559, 6.164, 18.576], [3.186, 6.103, 22.324], [3.456, 9.494, 20.048], [1.739, 9.605, 23.842], [5.988, 6.146, 20.043], [4.548, 6.106, 23.806], [3.466, 6.013, 20.072], [1.74, 6.102, 23.843], [7.936, 5.608, 16.108], [6.993, 6.118, 23.856], [1.743, 2.603, 23.842], [0.738, 6.058, 19.967], [4.598, 4.362, 21.841], [0.596, 7.855, 23.42], [4.594, 0.86, 21.843], [0.595, 4.355, 23.418], [9.806, 4.668, 15.998], [8.24, 0.862, 18.367], [4.551, 2.614, 23.798], [8.726, 6.108, 20.218], [7.69, 2.854, 18.148], [10.25, 7.889, 19.771], [9.082, 4.551, 18.115], [4.64, 0.822, 19.603], [1.345, 4.071, 18.455], [10.22, 4.286, 19.806], [9.841, 0.869, 21.831], [5.979, 2.397, 19.525], [9.845, 7.864, 21.836], [4.598, 7.854, 21.846], [9.798, 9.618, 23.789], [5.845, 4.365, 23.431], [8.431, 6.118, 22.324], [5.316, 1.005, 17.326], [7.316, 7.866, 22.038], [6.994, 2.616, 23.851], [6.991, 9.616, 23.848], [8.676, 9.556, 20.193], [5.008, 4.266, 19.707], [0.733, 5.868, 16.833], [2.067, 0.855, 22.027], [9.8, 6.113, 23.797], [8.662, 2.77, 20.062], [8.429, 2.619, 22.32], [3.184, 9.606, 22.325], [0.65, 9.748, 19.874], [7.51, 9.391, 18.384], [9.159, 2.726, 16.503], [9.843, 4.367, 21.835], [2.072, 7.853, 22.034], [7.316, 4.372, 22.04], [2.068, 4.354, 22.029], [0.646, 2.445, 20.218], [9.802, 2.615, 23.791], [5.847, 7.862, 23.433], [3.184, 2.606, 22.32], [0.927, 3.691, 14.858], [7.042, 4.471, 14.696], [3.528, 2.715, 20.258], [0.699, 7.56, 16.005], [7.909, 7.502, 14.626], [8.928, 0.556, 14.105], [3.846, 7.016, 17.721], [5.424, 10.0, 15.99], [4.797, 0.503, 14.566], [2.232, 5.342, 13.544], [8.844, 4.138, 13.927], [0.454, 9.265, 16.571], [0.54, 1.669, 13.02], [2.862, 2.071, 14.093], [2.488, 7.389, 15.43], [9.601, 0.626, 16.147], [2.084, 2.536, 19.065], [5.097, 8.198, 15.524], [6.772, 6.097, 13.82], [3.44, 9.438, 16.946], [4.625, 2.666, 16.276], [6.524, 4.484, 18.353]]}, "structure_after_r2SCAN": {"cell_angstrom": [10.5, 10.5, 29.0], "elements": "Si O O O O Si O Si O O O O O O O O Si O O O O Si Si O Si Si Si Si O O O O O O O O O Si O O O Si Si O O O Si O Si Si Si Si O O Si O O O O O O O Si Si O O Si Si O Si O O Hf O O O Hf O O Hf O Hf Hf Hf O O O Hf Hf Hf O O O O O O O O O O O Hf O Hf Hf O O O Hf Hf O Hf O Hf O O O O O Hf Hf O O O O O Hf O O O O Hf Hf O Hf O O O O O O O Hf Hf O Ga O Ga Po O O Ga O Po O O O O O Po Ga O O O Po O", "tags": "1111100110011010000000000111011101111111110010011001101101101011000000012121111111212112121212121221222211211111112122222122211122122111222212221111111111111111111111", "positions_angstrom": [[2.595, 9.892, 10.891], [5.91, 3.854, 11.274], [2.431, 6.608, 12.166], [2.332, 8.368, 10.48], [3.93, 0.003, 10.244], [8.188, 0.898, 6.792], [1.486, 5.811, 5.144], [3.795, 0.789, 13.207], [0.311, 5.136, 12.694], [5.612, 6.841, 7.14], [10.018, 4.666, 8.403], [7.937, 3.083, 9.761], [0.943, 0.767, 15.278], [2.063, 1.444, 7.763], [8.786, 9.029, 10.279], [3.98, 1.221, 5.815], [5.26, 0.381, 6.386], [0.76, 6.857, 7.459], [5.217, 0.581, 7.986], [10.128, 4.132, 5.896], [8.543, 2.496, 7.119], [6.962, 6.324, 7.938], [1.515, 7.2, 6.053], [6.756, 0.891, 5.98], [4.861, 9.972, 9.094], [1.562, 6.998, 10.846], [9.269, 2.258, 10.269], [9.688, 0.541, 12.583], [9.312, 0.175, 5.818], [5.211, 3.597, 13.886], [3.89, 3.582, 17.63], [4.672, 1.697, 12.194], [3.102, 7.544, 6.266], [-0.0, 7.269, 11.111], [6.236, 7.242, 17.857], [2.854, 10.185, 12.474], [6.255, 9.438, 9.725], [1.201, 1.902, 14.188], [1.416, 0.201, 10.149], [10.23, 1.686, 9.088], [6.666, 5.467, 9.317], [3.676, 7.468, 16.03], [1.259, 4.335, 5.857], [4.125, 8.691, 8.401], [1.62, 5.844, 9.701], [7.865, 5.227, 7.073], [2.407, 1.551, 6.133], [8.311, 7.833, 12.61], [9.439, 4.335, 12.324], [0.943, 5.465, 8.28], [9.067, 4.085, 7.152], [7.721, 9.159, 9.101], [9.715, 6.416, 14.804], [0.387, 9.993, 7.682], [9.433, 8.373, 11.593], [10.291, 9.559, 12.3], [1.448, 0.438, 5.437], [8.839, 1.074, 11.305], [3.349, 4.012, 12.036], [7.754, 7.709, 8.371], [10.046, 3.293, 11.241], [8.077, 10.421, 8.137], [7.186, 4.396, 10.428], [4.806, 3.321, 12.317], [0.643, 8.482, 5.5], [5.111, 9.277, 6.061], [0.287, 9.986, 6.059], [4.492, 8.036, 6.944], [2.027, 2.975, 5.399], [0.948, 0.635, 8.684], [1.867, 4.512, 7.36], [8.268, 5.071, 11.453], [8.337, 9.095, 22.008], [1.351, 7.33, 18.111], [4.456, 9.088, 23.494], [6.519, 2.698, 15.908], [9.76, 0.345, 19.464], [7.075, 9.33, 16.155], [0.369, 0.503, 17.771], [2.098, 5.403, 18.153], [2.908, 0.609, 18.074], [4.714, 7.28, 19.29], [0.503, 0.333, 23.104], [1.742, 9.389, 17.886], [7.222, 0.346, 21.724], [8.848, 7.35, 17.885], [5.813, 9.227, 19.272], [5.754, 0.341, 23.118], [7.459, 5.662, 18.247], [3.094, 5.579, 22.013], [3.342, 8.981, 19.693], [1.648, 9.081, 23.532], [5.9, 5.664, 19.728], [4.457, 5.582, 23.495], [3.385, 5.52, 19.774], [1.649, 5.578, 23.532], [7.732, 5.218, 15.977], [6.902, 5.594, 23.546], [1.652, 2.08, 23.531], [0.678, 5.537, 19.646], [4.507, 3.838, 21.53], [0.505, 7.331, 23.109], [4.503, 0.336, 21.532], [0.504, 3.831, 23.108], [9.682, 4.257, 15.785], [8.204, 0.342, 18.049], [4.46, 2.09, 23.487], [8.657, 5.617, 19.896], [7.602, 2.33, 17.879], [10.163, 7.346, 19.455], [8.999, 4.074, 17.836], [4.566, 0.341, 19.31], [1.246, 3.536, 18.15], [10.142, 3.784, 19.515], [9.75, 0.345, 21.521], [5.895, 1.897, 19.292], [9.754, 7.34, 21.525], [4.507, 7.33, 21.536], [9.707, 9.094, 23.479], [5.753, 3.841, 23.12], [8.34, 5.594, 22.013], [5.274, 0.608, 17.112], [7.225, 7.342, 21.728], [6.903, 2.092, 23.54], [6.899, 9.092, 23.537], [8.582, 9.036, 19.881], [4.923, 3.782, 19.44], [0.668, 5.389, 16.563], [1.976, 0.331, 21.716], [9.708, 5.589, 23.486], [8.585, 2.251, 19.743], [8.338, 2.095, 22.009], [3.093, 9.082, 22.015], [0.556, 9.212, 19.568], [7.418, 8.894, 18.097], [9.086, 2.245, 16.273], [9.751, 3.843, 21.524], [1.98, 7.33, 21.723], [7.224, 3.848, 21.729], [1.976, 3.83, 21.718], [0.556, 1.937, 19.969], [9.71, 2.091, 23.481], [5.756, 7.338, 23.122], [3.092, 2.082, 22.01], [0.821, 3.375, 14.73], [6.877, 4.18, 14.543], [3.42, 2.204, 19.937], [0.605, 7.122, 15.857], [7.759, 7.17, 14.494], [8.805, 0.481, 13.926], [3.778, 6.516, 17.39], [5.272, 9.582, 15.776], [4.7, 0.262, 14.443], [2.208, 5.071, 13.384], [8.735, 3.872, 13.779], [0.477, 8.868, 16.273], [0.476, 1.507, 12.815], [2.808, 1.902, 13.933], [2.4, 6.924, 15.155], [9.582, 0.221, 15.885], [1.945, 1.983, 18.768], [5.012, 7.772, 15.176], [6.692, 5.784, 13.613], [3.445, 8.968, 16.668], [4.555, 2.253, 16.084], [6.461, 3.949, 18.126]]}, "run_times": ["melt and quench of 2 cells with the learned potential PET-MAD, 64 runs (166 atoms): 2,006 to 6,921 s each on 4 vCPUs (AMD EPYC, Intel Xeon).", "r²SCAN relaxation, 128 runs (166 atoms): 451 to 1,874 s each on 16 vCPUs (AMD EPYC, Intel Xeon).", "HSE06 single point, 4 runs (166 atoms): 658 to 1,834 s each on 16 vCPUs (AMD EPYC, Intel Xeon)."]}